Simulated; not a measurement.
{"material": "TiAl(101) on Ca-ended CaZrO₃(010) (orthorhombic perovskite structure)", "family": "metal films on oxides and halides", "design": {"metal": "TiAl(101)", "substrate": "CaZrO3(010):Ca"}, "interface": "TiAl(101) on Ca-ended CaZrO₃(010) (orthorhombic perovskite structure)", "metal_structure": "L1₀", "model": "A clean film on a clean face, at 0 K. It is strained to a common cell with at least six of its atoms to a layer, and never to a smaller one or a multiple of that, even where the two lattices match, so it usually meets the face at many different sites. The work of adhesion is the work to part them, or twice the metal's surface energy if that is less. The contact angle follows from it by the Young–Dupré equation.", "method": "r²SCAN+rVV10 with PAW at 450 eV, in the DFT code. The learned potential PET-MAD searched for the face's reconstruction and the film's placing, and DFT relaxed the lowest that it found, with the ceramic's lower half held and the film's outer layers rigid. There is no dipole correction. Each material's crystal and surface energy, and an insulator's band edges, were calculated once beforehand, and aren't among this design's timed runs.", "check_against_measurements": {"summary": "The work of adhesion was compared with published wetting, mostly read at second hand (Harding 1970, Ogino 1973, Li 1992, Gladkikh 2015, and others). Nearly all is of liquid drops, whose works were divided by 0.78, the median ratio of the liquids' measured tensions to the calculated surface energies. On 46 pairs, changes were 0.73 J/m² off, against 0.84 for predicting none, but changes of substrate alone were no better than predicting none, and Fe, Co and Ni on silica came out about 1 J/m² too low. So the least change is supported only for a change of metal. A single contact angle, fitted to all pairs, does better, at 0.60. Pairs that reacted in the laboratory were left out, though some are allowed here, such as Ti on MgO. The angle was not scored, and the height and the barrier are unchecked. Three pairs that were found later, on Y₂O₃ and BaTiO₃, were missed by 0.4 to 0.6 J/m², and leave those figures nearly as they are. Only 16 of the listed crystals were compared, so the rest are unchecked, as are films of Sb, Bi and compounds.", "properties": {"work of adhesion": {"bar": "missed, with an error in a change of 0.73 J/m² where at most 0.45 was allowed, and 73% of signs right where 80% were needed", "least_change_taken_as_resolved": "0.8 J/m²"}}, "failed": {"a work of adhesion's change between two substrates": "an error in a change of 0.68 J/m², against a bar of 0.45 and 0.60 for predicting no change"}}, "warnings": ["This face's ending names its highest atoms, or an ionic crystal's highest cation, which needn't make up its whole outer plane.", "A barrier below about 1 eV may be no barrier at all, since r²SCAN's Fermi level stops near its own conduction edge, which lies up to 0.8 eV below HSE06's.", "The film is perfectly ordered, and none of its elements is let gather at a face. Its contact angle is only formal."], "work_of_adhesion_J_per_m2": 1.37, "work_to_part_J_per_m2": 1.37, "work_to_part_before_sides_relax_J_per_m2": 2.45, "work_to_part_by_PET_MAD_J_per_m2": 1.09, "given_back_as_sides_relax_J_per_m2": {"film": 0.74, "ceramic": 0.34}, "contact_angle_degrees": 109, "metal_surface_energy_J_per_m2": 2.05, "ceramic_surface_energy_mean_of_both_faces_J_per_m2": 1.48, "first_layer_above_highest_ceramic_atom_angstrom": 2.27, "first_layer_to_nearest_ceramic_atom": {"Al–Ca": {"least_angstrom": 2.94, "mean_angstrom": 3.07, "film_atoms": 7, "film_atoms_near_the_least": 7, "near_means_within_angstrom": 0.35}, "Al–O": {"least_angstrom": 1.95, "mean_angstrom": 3.09, "film_atoms": 7, "film_atoms_near_the_least": 2, "near_means_within_angstrom": 0.35}, "Al–Zr": {"least_angstrom": 3.94, "mean_angstrom": 4.75, "film_atoms": 7, "film_atoms_near_the_least": 2, "near_means_within_angstrom": 0.35}, "Ti–Ca": {"least_angstrom": 3.01, "mean_angstrom": 3.16, "film_atoms": 7, "film_atoms_near_the_least": 6, "near_means_within_angstrom": 0.35}, "Ti–O": {"least_angstrom": 1.95, "mean_angstrom": 2.79, "film_atoms": 7, "film_atoms_near_the_least": 4, "near_means_within_angstrom": 0.35}, "Ti–Zr": {"least_angstrom": 3.99, "mean_angstrom": 4.56, "film_atoms": 7, "film_atoms_near_the_least": 4, "near_means_within_angstrom": 0.35}}, "in_the_top_angstrom_of_a_cell_of_the_bare_face": "2 O and 2 Ca", "area_angstrom2": 96.1, "film_principal_strains": [0.0465, -0.0524], "angle_as_laid_between_film_shortest_in_plane_bond_and_face_shortest_repeat_degrees": 57.2, "k_mesh": [5, 2, 1], "electron_barrier_with_HSE06_edges_eV": 0.92, "ceramic_HSE06_gap_on_its_mesh_eV": 5.66, "barrier_range_over_the_middle_atoms_eV": 0.47, "barrier_definition": "The bulk's HSE06 conduction edge, lined up on the electrostatic potential at the slab's middle atoms, less the slab's r²SCAN+rVV10 Fermi level. The range is the span of those atoms' line-ups. That span is between single sites of a thin, relaxed slab, and isn't the mean's error. In 173 test designs the innermost atoms alone moved the mean by at most about 0.25 eV.", "bulk_HSE06_and_r2SCAN_edges_seconds_on_16_CPUs": 69, "crystals": ["CaZrO₃ is indexed in Pnma, with a = 5.755 Å, b = 7.991 Å, c = 5.565 Å, as DFT relaxed it. It started from the Crystallography Open Database's entry 1532747, which PET-MAD relaxed first.", "TiAl is indexed in P4/mmm, with a = 2.806 Å, c = 4.057 Å, as DFT relaxed it. It started from the Materials Project's entry mp-1953, which PET-MAD relaxed first."], "structure_relaxed_by_PET_MAD": {"cell_angstrom": [[5.565, 0.0, 0.0], [0.0, 17.266, 0.0], [0.0, 0.0, 34.91]], "elements": ["Ca", "Ca", "Ca", "Ca", "Ca", "Ca", "O", "O", "O", "O", "O", "O", "O", "O", "O", "O", "O", "O", "Zr", "Zr", "Zr", "Zr", "Zr", "Zr", "O", "O", "O", "O", "O", "O", "Ca", "Ca", "Ca", "Ca", "Ca", "Ca", "O", "O", "O", "O", "O", "O", "O", "O", "O", "O", "O", "O", "Zr", "Zr", "Zr", "Zr", "Zr", "Zr", "O", "O", "O", "O", "O", "O", "Ca", "Ca", "Ca", "Ca", "Ca", "Ca", "O", "O", "O", "O", "O", "O", "O", "O", "O", "O", "O", "O", "Zr", "Zr", "Zr", "Zr", "Zr", "Zr", "O", "O", "O", "O", "O", "O", "Ca", "Ca", "Ca", "Ca", "Ca", "Ca", "O", "O", "O", "O", "O", "O", "O", "O", "O", "O", "O", "O", "Zr", "Zr", "Zr", "Zr", "Zr", "Zr", "O", "O", "O", "O", "O", "O", "Ti", "Ti", "Ti", "Ti", "Ti", "Ti", "Ti", "Al", "Al", "Al", "Al", "Al", "Al", "Al", "Ti", "Ti", "Ti", "Ti", "Ti", "Ti", "Ti", "Al", "Al", "Al", "Al", "Al", "Al", "Al", "Ti", "Ti", "Ti", "Ti", "Ti", "Ti", "Ti", "Al", "Al", "Al", "Al", "Al", "Al", "Al", "Ti", "Ti", "Ti", "Ti", "Ti", "Ti", "Ti", "Al", "Al", "Al", "Al", "Al", "Al", "Al"], "positions_angstrom": [[2.854, 17.044, 19.863], [2.725, 5.564, 19.695], [2.667, 11.208, 19.594], [5.534, 13.967, 19.77], [5.663, 2.812, 19.596], [5.624, 8.351, 19.728], [3.174, 13.933, 20.042], [3.446, 3.325, 19.957], [3.328, 8.828, 19.809], [4.971, 11.458, 19.945], [5.125, 0.59, 20.054], [4.999, 6.018, 19.794], [1.526, 12.695, 18.26], [1.779, 1.21, 18.367], [1.671, 6.975, 18.254], [1.178, 15.62, 18.589], [1.231, 4.159, 18.24], [1.083, 9.799, 18.252], [2.737, 14.346, 17.97], [2.866, 2.929, 17.883], [2.798, 8.641, 17.823], [0.072, 17.305, 18.013], [0.0, 5.825, 17.816], [-0.078, 11.449, 17.848], [3.893, 16.145, 17.816], [3.934, 4.628, 17.357], [3.733, 10.474, 17.408], [4.468, 13.293, 17.544], [4.588, 1.802, 17.514], [4.504, 7.555, 17.352], [2.764, 11.818, 15.781], [2.849, 0.274, 15.947], [2.84, 6.051, 15.8], [5.496, 14.659, 15.867], [5.565, 3.193, 15.831], [5.547, 8.909, 15.761], [2.217, 14.218, 15.956], [2.258, 2.608, 15.91], [2.196, 8.383, 15.828], [0.56, 16.999, 15.995], [0.611, 5.531, 15.828], [0.523, 11.265, 15.869], [4.452, 13.234, 14.361], [4.501, 1.713, 14.361], [4.47, 7.467, 14.302], [3.888, 16.101, 14.418], [3.879, 4.585, 14.32], [3.85, 10.365, 14.307], [-0.005, -0.002, 13.884], [-0.004, 5.741, 13.837], [-0.037, 11.5, 13.845], [2.794, 14.398, 13.868], [2.811, 2.857, 13.862], [2.791, 8.617, 13.834], [1.07, 15.503, 13.492], [1.086, 3.967, 13.478], [1.064, 9.762, 13.463], [1.703, 12.644, 13.513], [1.721, 1.086, 13.506], [1.7, 6.877, 13.43], [2.706, 16.966, 11.866], [2.706, 5.455, 11.866], [2.706, 11.21, 11.866], [0.076, 14.088, 11.866], [0.076, 2.578, 11.866], [0.076, 8.333, 11.866], [3.387, 14.631, 11.866], [3.387, 3.12, 11.866], [3.387, 8.875, 11.866], [4.96, 11.753, 11.866], [4.96, 0.242, 11.866], [4.96, 5.998, 11.866], [1.654, 12.692, 10.366], [1.654, 1.182, 10.366], [1.654, 6.937, 10.366], [1.128, 15.57, 10.365], [1.128, 4.059, 10.365], [1.128, 9.814, 10.365], [2.785, 14.374, 9.888], [2.785, 2.863, 9.888], [2.785, 8.618, 9.888], [5.562, 17.251, 9.888], [5.562, 5.741, 9.888], [5.562, 11.496, 9.888], [3.899, 16.094, 9.385], [3.899, 4.584, 9.385], [3.899, 10.339, 9.385], [4.448, 13.217, 9.384], [4.448, 1.706, 9.384], [4.448, 7.461, 9.384], [2.939, 11.764, 7.749], [2.939, 0.254, 7.749], [2.939, 6.009, 7.749], [5.408, 14.642, 7.749], [5.408, 3.131, 7.749], [5.408, 8.887, 7.749], [2.148, 14.167, 7.872], [2.148, 2.656, 7.872], [2.148, 8.412, 7.872], [0.634, 17.045, 7.872], [0.634, 5.534, 7.872], [0.634, 11.289, 7.872], [4.364, 13.085, 6.319], [4.364, 1.574, 6.319], [4.364, 7.33, 6.319], [3.983, 15.962, 6.319], [3.983, 4.452, 6.319], [3.983, 10.207, 6.319], [0.129, 0.012, 5.963], [0.129, 5.768, 5.963], [0.129, 11.523, 5.963], [2.654, 14.4, 5.963], [2.654, 2.89, 5.963], [2.654, 8.645, 5.963], [1.073, 15.51, 5.5], [1.073, 3.999, 5.5], [1.073, 9.754, 5.5], [1.71, 12.632, 5.5], [1.71, 1.121, 5.5], [1.71, 6.876, 5.5], [6.053, 8.468, 22.774], [7.79, 6.118, 22.695], [4.854, 11.135, 21.866], [6.963, 15.916, 22.733], [8.544, 13.608, 21.924], [5.353, 18.193, 21.965], [3.598, 20.731, 21.914], [5.034, 6.004, 21.736], [6.444, 20.864, 22.441], [8.81, 8.579, 21.707], [5.82, 13.486, 22.656], [7.522, 10.945, 22.508], [4.171, 15.899, 22.649], [8.095, 18.333, 22.59], [9.219, 6.961, 24.752], [5.146, 21.784, 24.665], [7.602, 9.341, 24.791], [4.421, 14.315, 24.831], [6.049, 11.784, 24.777], [8.318, 16.778, 24.915], [6.737, 19.252, 24.78], [6.442, 6.879, 24.887], [7.973, 21.674, 24.743], [4.775, 9.469, 24.829], [7.239, 14.234, 24.804], [8.833, 11.856, 24.664], [5.525, 16.845, 24.788], [3.986, 19.276, 24.651], [4.978, 7.75, 27.102], [6.568, 22.55, 27.102], [8.953, 10.217, 27.102], [5.773, 15.15, 27.102], [7.363, 12.683, 27.102], [4.184, 17.616, 27.102], [8.158, 20.083, 27.102], [7.761, 7.75, 27.102], [9.351, 22.55, 27.102], [6.171, 10.217, 27.102], [8.556, 15.15, 27.102], [4.581, 12.683, 27.102], [6.966, 17.616, 27.102], [5.376, 20.083, 27.102], [6.265, 8.548, 29.41], [7.855, 6.082, 29.41], [4.675, 11.015, 29.41], [7.06, 15.948, 29.41], [8.65, 13.482, 29.41], [5.47, 18.415, 29.41], [9.445, 20.881, 29.41], [5.072, 6.082, 29.41], [6.662, 20.881, 29.41], [9.047, 8.548, 29.41], [5.867, 13.482, 29.41], [7.457, 11.015, 29.41], [4.277, 15.948, 29.41], [8.252, 18.415, 29.41]]}, "structure_relaxed_by_DFT": {"cell_angstrom": [[5.565, 0.0, 0.0], [0.0, 17.266, 0.0], [0.0, 0.0, 34.91]], "elements": ["Ca", "Ca", "Ca", "Ca", "Ca", "Ca", "O", "O", "O", "O", "O", "O", "O", "O", "O", "O", "O", "O", "Zr", "Zr", "Zr", "Zr", "Zr", "Zr", "O", "O", "O", "O", "O", "O", "Ca", "Ca", "Ca", "Ca", "Ca", "Ca", "O", "O", "O", "O", "O", "O", "O", "O", "O", "O", "O", "O", "Zr", "Zr", "Zr", "Zr", "Zr", "Zr", "O", "O", "O", "O", "O", "O", "Ca", "Ca", "Ca", "Ca", "Ca", "Ca", "O", "O", "O", "O", "O", "O", "O", "O", "O", "O", "O", "O", "Zr", "Zr", "Zr", "Zr", "Zr", "Zr", "O", "O", "O", "O", "O", "O", "Ca", "Ca", "Ca", "Ca", "Ca", "Ca", "O", "O", "O", "O", "O", "O", "O", "O", "O", "O", "O", "O", "Zr", "Zr", "Zr", "Zr", "Zr", "Zr", "O", "O", "O", "O", "O", "O", "Ti", "Ti", "Ti", "Ti", "Ti", "Ti", "Ti", "Al", "Al", "Al", "Al", "Al", "Al", "Al", "Ti", "Ti", "Ti", "Ti", "Ti", "Ti", "Ti", "Al", "Al", "Al", "Al", "Al", "Al", "Al", "Ti", "Ti", "Ti", "Ti", "Ti", "Ti", "Ti", "Al", "Al", "Al", "Al", "Al", "Al", "Al", "Ti", "Ti", "Ti", "Ti", "Ti", "Ti", "Ti", "Al", "Al", "Al", "Al", "Al", "Al", "Al"], "positions_angstrom": [[2.883, 16.923, 19.836], [2.741, 5.576, 19.688], [2.653, 11.132, 19.576], [5.543, 13.954, 19.733], [5.65, 2.786, 19.568], [5.62, 8.345, 19.718], [3.225, 14.102, 19.989], [3.455, 3.34, 19.907], [3.303, 8.78, 19.784], [4.934, 11.477, 19.893], [5.101, 0.56, 19.979], [5.017, 6.013, 19.789], [1.554, 12.669, 18.263], [1.81, 1.168, 18.352], [1.686, 6.936, 18.199], [1.16, 15.591, 18.511], [1.214, 4.128, 18.205], [1.074, 9.774, 18.216], [2.746, 14.337, 17.942], [2.868, 2.914, 17.904], [2.796, 8.614, 17.81], [0.083, 17.303, 17.992], [-0.002, 5.806, 17.822], [-0.077, 11.444, 17.845], [3.911, 16.13, 17.713], [3.934, 4.616, 17.342], [3.757, 10.436, 17.377], [4.46, 13.267, 17.481], [4.591, 1.797, 17.474], [4.496, 7.531, 17.329], [2.784, 11.823, 15.791], [2.882, 0.289, 15.97], [2.843, 6.042, 15.822], [5.479, 14.68, 15.882], [5.557, 3.198, 15.843], [5.532, 8.917, 15.778], [2.195, 14.197, 15.918], [2.25, 2.61, 15.893], [2.181, 8.374, 15.807], [0.588, 17.019, 15.952], [0.611, 5.528, 15.813], [0.546, 11.262, 15.852], [4.459, 13.247, 14.343], [4.501, 1.727, 14.34], [4.476, 7.486, 14.285], [3.894, 16.11, 14.407], [3.87, 4.606, 14.299], [3.851, 10.376, 14.294], [0.011, 0.008, 13.899], [0.001, 5.747, 13.848], [-0.024, 11.507, 13.858], [2.785, 14.407, 13.881], [2.8, 2.864, 13.88], [2.783, 8.621, 13.844], [1.088, 15.528, 13.441], [1.091, 3.988, 13.443], [1.074, 9.775, 13.425], [1.697, 12.656, 13.467], [1.705, 1.118, 13.444], [1.69, 6.893, 13.388], [2.706, 16.966, 11.866], [2.706, 5.455, 11.866], [2.706, 11.21, 11.866], [0.076, 14.088, 11.866], [0.076, 2.578, 11.866], [0.076, 8.333, 11.866], [3.387, 14.631, 11.866], [3.387, 3.12, 11.866], [3.387, 8.875, 11.866], [4.96, 11.753, 11.866], [4.96, 0.242, 11.866], [4.96, 5.998, 11.866], [1.654, 12.692, 10.366], [1.654, 1.182, 10.366], [1.654, 6.937, 10.366], [1.128, 15.57, 10.365], [1.128, 4.059, 10.365], [1.128, 9.814, 10.365], [2.785, 14.374, 9.888], [2.785, 2.863, 9.888], [2.785, 8.618, 9.888], [5.562, 17.251, 9.888], [5.562, 5.741, 9.888], [5.562, 11.496, 9.888], [3.899, 16.094, 9.385], [3.899, 4.584, 9.385], [3.899, 10.339, 9.385], [4.448, 13.217, 9.384], [4.448, 1.706, 9.384], [4.448, 7.461, 9.384], [2.939, 11.764, 7.749], [2.939, 0.254, 7.749], [2.939, 6.009, 7.749], [5.408, 14.642, 7.749], [5.408, 3.131, 7.749], [5.408, 8.887, 7.749], [2.148, 14.167, 7.872], [2.148, 2.656, 7.872], [2.148, 8.412, 7.872], [0.634, 17.045, 7.872], [0.634, 5.534, 7.872], [0.634, 11.289, 7.872], [4.364, 13.085, 6.319], [4.364, 1.574, 6.319], [4.364, 7.33, 6.319], [3.983, 15.962, 6.319], [3.983, 4.452, 6.319], [3.983, 10.207, 6.319], [0.129, 0.012, 5.963], [0.129, 5.768, 5.963], [0.129, 11.523, 5.963], [2.654, 14.4, 5.963], [2.654, 2.89, 5.963], [2.654, 8.645, 5.963], [1.073, 15.51, 5.5], [1.073, 3.999, 5.5], [1.073, 9.754, 5.5], [1.71, 12.632, 5.5], [1.71, 1.121, 5.5], [1.71, 6.876, 5.5], [6.064, 8.495, 22.687], [7.745, 6.088, 22.64], [4.822, 11.149, 21.838], [6.934, 15.901, 22.674], [8.569, 13.632, 21.865], [5.334, 18.176, 21.901], [3.573, 20.713, 21.912], [5.012, 6.024, 21.756], [6.402, 20.845, 22.412], [8.823, 8.572, 21.723], [5.817, 13.463, 22.615], [7.505, 10.947, 22.469], [4.144, 15.907, 22.631], [8.062, 18.315, 22.532], [9.184, 6.935, 24.73], [5.124, 21.772, 24.64], [7.583, 9.347, 24.745], [4.434, 14.314, 24.781], [6.044, 11.762, 24.739], [8.297, 16.78, 24.854], [6.726, 19.248, 24.733], [6.41, 6.886, 24.81], [7.959, 21.666, 24.686], [4.759, 9.448, 24.749], [7.244, 14.223, 24.737], [8.826, 11.854, 24.604], [5.512, 16.841, 24.727], [3.964, 19.266, 24.582], [4.982, 7.754, 27.026], [6.572, 22.553, 27.026], [8.957, 10.22, 27.026], [5.777, 15.153, 27.026], [7.367, 12.687, 27.026], [4.187, 17.62, 27.026], [8.162, 20.086, 27.026], [7.764, 7.753, 27.026], [9.354, 22.553, 27.026], [6.175, 10.22, 27.026], [8.56, 15.153, 27.026], [4.585, 12.687, 27.026], [6.97, 17.62, 27.026], [5.38, 20.086, 27.026], [6.268, 8.552, 29.334], [7.858, 6.085, 29.334], [4.679, 11.018, 29.334], [7.064, 15.951, 29.334], [8.653, 13.485, 29.334], [5.474, 18.418, 29.334], [9.448, 20.884, 29.334], [5.076, 6.085, 29.334], [6.666, 20.884, 29.334], [9.051, 8.552, 29.334], [5.871, 13.485, 29.334], [7.461, 11.018, 29.334], [4.281, 15.951, 29.334], [8.256, 18.418, 29.334]]}, "run_times": ["search of a film's placings with PET-MAD (176 atoms): 129 s on 16 vCPUs (Intel Xeon).", "r²SCAN+rVV10 relaxation of a slab, 5 runs (56 to 176 atoms): 84 to 2,016 s each on 16 vCPUs (AMD EPYC, Intel Xeon).", "r²SCAN+rVV10 levels of a slab (176 atoms): 203 s on 16 vCPUs (AMD EPYC)."]}